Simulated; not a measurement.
{"material": "GaN with Be on 8.33% of the cation sites and Hf on 8.33% of the cation sites, stress-free", "series": ["GaN with 4 X on cation sites and 4 Hf on cation sites, in a cell of 48 formula units, stress-free: the element X changes", "GaN with 4 Be on cation sites and 4 X on cation sites, in a cell of 48 formula units, stress-free: the element X changes", "GaN with n Be on cation sites and n Hf on cation sites, in a cell of 48 formula units, stress-free: the number n changes"], "method": "Plane-wave PAW DFT in our DFT code, with static nuclei, in a neutral periodic cell of 48 formula units, Ga40Be4Hf4N48. Structures were searched with the learned potential PET-MAD, which also proposed the steps, and relaxed on r²SCAN+rVV10's forces at the k-point (¼, ¼, ¼). Values in r²SCAN, PBEsol and LDA are each relaxed again in that functional, on its own lattice, and HSE06's are single points on the r²SCAN+rVV10 structures. Energies, gaps and charges are taken on four k-points that include Γ, after a search for lower electronic states, which also tries spin in the main method, and in the others if the gap is narrow. A gap is between the last filled and the first empty level there, a defect's included. The smooth cutoff is centred at 570 eV, or 510 eV in HSE06. The cell's size and c/a are free, and it keeps its hexagonal or cubic shape. The cations are in one fixed quasi-random arrangement. Coordinations are Hoppe's effective ones, with their weighted bond lengths. The layered structure is the wurtzite's own cell, relaxed with each column's mean buckling held at zero, so it needn't be a minimum. Rock salt and zinc blende have a quasi-random arrangement of their own. Two cells' levels are lined up by the mean electrostatic potential at their N atoms. There is no vibrational, surface or interface energy.", "known_errors": ["The checks against measurements give mean differences, for r²SCAN+rVV10 unless another method is named. Our marks were set beforehand. A value's is in brackets, and changes between compositions or stresses have to be within 50% of their size, with 80% going the right way.", "The lattice constant a, against AlScN and GaScN films: 0.8% off on 13 values (mark 1%); the changes are 31% off; 9 of 9 go the right way. This met our marks.", "The ratio c/a, against AlScN, AlBN, GaScN and ZnMgO films: 0.9% off on 20 values (mark 1.5%); the changes are 33% off; 12 of 12 go the right way. This met our marks.", "The HSE06 gap, against AlScN, AlBN, AlYN and ZnMgO films: 12% off on 13 values (mark 10%); the changes are 39% off; 7 of 8 go the right way. This missed our marks.", "The dopant's share past which rock salt is lower than wurtzite, against where it first appears in films: 33% off on 4 values (mark 25%). This missed our marks. It's 49% against 35 to 40% in AlScN, 37% against 58% in ZnMgO, and 19% against 30% in AlCrN.", "Other dopants weren't checked, nor the effects of vacancies or strain.", "VASP's r²SCAN+rVV10 differs by 1% on 7 energies (of 339 meV per formula unit on average).", "In undoped crystals, on 33 energies (of 350 meV per formula unit on average), the differences from the RPA are 3% for r²SCAN+rVV10, 5% for r²SCAN, 9% for PBEsol, 6% for LDA and 4% for HSE06.", "A doped cell's stress-free phases are searched twice, the second time harder. So a lower form may remain.", "Another quasi-random arrangement of the dopants changed 36 energies between phases by 5% on average, and 27 meV per formula unit at most."], "energy_over_the_wurtzite_phase_meV_per_formula_unit": {"layered hexagonal (held flat)": {"r²SCAN+rVV10": 365.7, "r²SCAN": 369.5, "PBEsol": 347.3, "LDA": 361.3, "HSE06": 362.8, "methods_agree_on_the_sign": "yes"}, "rock salt": {"r²SCAN+rVV10": 704.2, "r²SCAN": 751.7, "PBEsol": 672.6, "LDA": 686.4, "HSE06": 751.3, "methods_agree_on_the_sign": "yes"}, "zinc blende": {"r²SCAN+rVV10": 7.0, "r²SCAN": 7.4, "PBEsol": 5.3, "LDA": 3.8, "HSE06": 12.3, "methods_agree_on_the_sign": "yes"}}, "lowest_of_these": {"r²SCAN+rVV10": "wurtzite", "r²SCAN": "wurtzite", "PBEsol": "wurtzite", "LDA": "wurtzite", "HSE06": "wurtzite"}, "changes": {"from": "GaN, stress-free", "the layered hexagonal (held flat) phase's energy over the wurtzite phase's, in meV per formula unit": {"r²SCAN+rVV10": -124.5, "r²SCAN": -125.9, "PBEsol": -120.8, "LDA": -125.7, "HSE06": -126.9, "methods_agree_on_the_sign": "yes"}, "the rock salt phase's energy over the wurtzite phase's, in meV per formula unit": {"r²SCAN+rVV10": -187.1, "r²SCAN": -195.4, "PBEsol": -187.9, "LDA": -194.2, "HSE06": -203.8, "methods_agree_on_the_sign": "yes"}, "the zinc blende phase's energy over the wurtzite phase's, in meV per formula unit": {"r²SCAN+rVV10": -6.7, "r²SCAN": -6.6, "PBEsol": -6.3, "LDA": -7.0, "HSE06": -6.6, "methods_agree_on_the_sign": "yes"}, "the wurtzite phase's gap, in eV": {"r²SCAN+rVV10": 0.03, "r²SCAN": 0.04, "PBEsol": 0.04, "LDA": 0.0, "HSE06": -0.04, "methods_agree_on_the_sign": "no"}, "the wurtzite phase's last filled and first empty levels, in eV": {"HSE06": [0.06, 0.02]}}, "phases": {"wurtzite": {"search": "PET-MAD relaxed 51 starts, of which 51 kept this phase, and r²SCAN+rVV10 refined 2.", "r²SCAN+rVV10": {"a_A": 3.185, "c_A": 5.146, "c_over_a": 1.616, "mean_u": 0.3789, "least_and_most_buckling_of_a_column_A": [0.54, 0.72], "volume_per_cation_site_A3": 22.6, "by_element": {"Ga": {"coordination": 4.0, "bond_A": 1.947, "bader_charge_e": 1.66}, "Be": {"coordination": 4.0, "bond_A": 1.828, "bader_charge_e": 1.73}, "Hf": {"coordination": 4.0, "bond_A": 2.029, "bader_charge_e": 2.32}, "N": {"coordination": 4.0, "bond_A": 1.942, "bader_charge_e": -1.72}}}, "r²SCAN": {"a_A": 3.192, "c_A": 5.158}, "PBEsol": {"a_A": 3.189, "c_A": 5.155}, "LDA": {"a_A": 3.159, "c_A": 5.111}, "gap_eV": {"r²SCAN+rVV10": 2.4, "r²SCAN": 2.4, "PBEsol": 1.93, "LDA": 2.13, "HSE06": 3.22}}, "layered hexagonal (held flat)": {"r²SCAN+rVV10": {"a_A": 3.296, "c_A": 4.747, "c_over_a": 1.44, "mean_u": 0.5, "least_and_most_buckling_of_a_column_A": [0.0, 0.0], "volume_per_cation_site_A3": 22.33, "by_element": {"Ga": {"coordination": 3.5, "bond_A": 1.939, "bader_charge_e": 1.69}, "Be": {"coordination": 3.0, "bond_A": 1.754, "bader_charge_e": 1.74}, "Hf": {"coordination": 4.3, "bond_A": 2.053, "bader_charge_e": 2.37}, "N": {"coordination": 3.4, "bond_A": 1.924, "bader_charge_e": -1.75}}}, "r²SCAN": {"a_A": 3.296, "c_A": 4.791}, "PBEsol": {"a_A": 3.302, "c_A": 4.752}, "LDA": {"a_A": 3.274, "c_A": 4.7}, "gap_eV": {"r²SCAN+rVV10": 1.87, "r²SCAN": 1.85, "PBEsol": 1.41, "LDA": 1.64, "HSE06": 2.66}, "last_filled_and_first_empty_levels'_shifts_from_the_wurtzite_phase_eV": {"HSE06": [0.51, -0.05]}}, "rock salt": {"search": "PET-MAD relaxed 59 starts, of which 59 kept this phase, and r²SCAN+rVV10 refined 5.", "r²SCAN+rVV10": {"a_A": 4.246, "volume_per_cation_site_A3": 19.14, "by_element": {"Ga": {"coordination": 5.8, "bond_A": 2.103, "bader_charge_e": 1.74}, "Hf": {"coordination": 5.9, "bond_A": 2.169, "bader_charge_e": 2.45}, "Be": {"coordination": 3.0, "bond_A": 1.714, "bader_charge_e": 1.73}, "N": {"coordination": 5.2, "bond_A": 2.066, "bader_charge_e": -1.8}}}, "r²SCAN": {"a_A": 4.258}, "PBEsol": {"a_A": 4.254}, "LDA": {"a_A": 4.216}, "gap_eV": {"r²SCAN+rVV10": 1.77, "r²SCAN": 1.83, "PBEsol": 1.21, "LDA": 1.24, "HSE06": 2.52}, "last_filled_and_first_empty_levels'_shifts_from_the_wurtzite_phase_eV": {"HSE06": [0.05, -0.66]}}, "zinc blende": {"search": "PET-MAD relaxed 51 starts, of which 51 kept this phase, and r²SCAN+rVV10 refined 2.", "r²SCAN+rVV10": {"a_A": 4.487, "volume_per_cation_site_A3": 22.59, "by_element": {"Ga": {"coordination": 4.0, "bond_A": 1.947, "bader_charge_e": 1.64}, "Hf": {"coordination": 4.0, "bond_A": 2.032, "bader_charge_e": 2.31}, "Be": {"coordination": 3.9, "bond_A": 1.821, "bader_charge_e": 1.73}, "N": {"coordination": 4.0, "bond_A": 1.941, "bader_charge_e": -1.7}}}, "r²SCAN": {"a_A": 4.497}, "PBEsol": {"a_A": 4.493}, "LDA": {"a_A": 4.453}, "gap_eV": {"r²SCAN+rVV10": 2.37, "r²SCAN": 2.37, "PBEsol": 1.91, "LDA": 2.12, "HSE06": 3.19}, "last_filled_and_first_empty_levels'_shifts_from_the_wurtzite_phase_eV": {"HSE06": [-0.13, -0.16]}}}, "r²SCAN+rVV10_structure_of_the_wurtzite_phase": {"cell_A": [[9.555, 0.0, 0.0], [0.0, 11.033, 0.0], [0.0, 0.0, 10.293]], "fractional_positions": {"Ga": "0.9975 0.9984 0.9975; 0.1680 0.2476 0.9988; 0.0031 0.1616 0.2515; 0.1692 0.4109 0.2489; 0.0028 0.9979 0.5020; 0.1689 0.2405 0.5025; 0.0016 0.1646 0.7502; 0.1707 0.4170 0.7523; 0.0027 0.5022 0.9950; 0.1663 0.7536 0.9886; 0.0018 0.6728 0.2536; 0.1678 0.9237 0.2563; 0.9996 0.5012 0.5062; 0.1679 0.7596 0.5095; 0.0039 0.6687 0.7491; 0.1739 0.9170 0.7454; 0.3379 0.0009 0.9974; 0.5021 0.2454 0.9941; 0.3335 0.1636 0.2555; 0.4967 0.4056 0.2485; 0.4999 0.2414 0.5070; 0.3367 0.1665 0.7460; 0.3385 0.4980 0.9824; 0.4993 0.7592 0.9840; 0.4993 0.9289 0.2530; 0.4959 0.7625 0.5124; 0.4964 0.9198 0.7499; 0.8299 0.2397 0.9939; 0.6637 0.1584 0.2467; 0.6629 0.9994 0.5006; 0.8323 0.2443 0.5054; 0.6614 0.1662 0.7542; 0.8298 0.4149 0.7528; 0.6609 0.4968 0.9859; 0.8331 0.7569 0.9931; 0.8319 0.9241 0.2470; 0.6662 0.4970 0.5134; 0.8346 0.7538 0.5064; 0.6592 0.6644 0.7501; 0.8292 0.9197 0.7550", "Be": "0.3342 0.0019 0.5037; 0.5015 0.4135 0.7557; 0.3349 0.6678 0.7558; 0.6651 0.0001 0.9985", "Hf": "0.3284 0.6684 0.2381; 0.3373 0.4999 0.5129; 0.8352 0.4121 0.2451; 0.6662 0.6715 0.2484", "N": "0.0016 0.9997 0.1882; 0.1664 0.2474 0.1898; 0.9988 0.1653 0.4397; 0.1630 0.4128 0.4398; 0.9997 0.9976 0.6901; 0.1665 0.2508 0.6895; 0.0015 0.1656 0.9388; 0.1660 0.4154 0.9406; 0.0089 0.5057 0.1882; 0.1573 0.7592 0.1832; 0.0019 0.6683 0.4422; 0.1757 0.9227 0.4440; 0.9990 0.4993 0.6928; 0.1777 0.7445 0.6954; 0.9982 0.6682 0.9383; 0.1678 0.9196 0.9359; 0.3314 0.0015 0.1866; 0.4996 0.2446 0.1866; 0.3345 0.1577 0.4432; 0.5072 0.4111 0.4370; 0.3347 0.0023 0.6772; 0.5004 0.2601 0.6934; 0.3324 0.1665 0.9365; 0.5012 0.4110 0.9283; 0.3348 0.4907 0.1837; 0.4986 0.7618 0.1814; 0.3338 0.6728 0.4367; 0.4910 0.9232 0.4415; 0.3418 0.5048 0.7064; 0.4889 0.7468 0.6980; 0.3336 0.6682 0.9368; 0.5093 0.9255 0.9391; 0.6657 0.9979 0.1782; 0.8343 0.2391 0.1862; 0.6676 0.1657 0.4368; 0.8331 0.4164 0.4437; 0.6654 0.0006 0.6870; 0.8328 0.2482 0.6925; 0.6655 0.1548 0.9423; 0.8343 0.4137 0.9458; 0.6581 0.4969 0.1830; 0.8404 0.7546 0.1862; 0.6636 0.6669 0.4471; 0.8327 0.9167 0.4372; 0.6576 0.4943 0.6986; 0.8312 0.7498 0.6931; 0.6666 0.6669 0.9427; 0.8236 0.9232 0.9432"}}, "run_times": ["one phase's search with PET-MAD, and its r²SCAN+rVV10 relaxations in our DFT code, 6 runs (96 atoms): 93 to 332 s each on 8 vCPUs (AMD EPYC, AMD EPYC 9755, Intel Xeon).", "one route's r²SCAN+rVV10 relaxations and elastic bands in our DFT code, with starts and steps from PET-MAD (96 atoms): 787 s on 8 vCPUs (AMD EPYC 9755).", "r²SCAN+rVV10 single points in our DFT code, with a search for lower electronic states and Bader charges (96 atoms): 1,227 s on 8 vCPUs (AMD EPYC 9755).", "the phases, bands and saddle relaxed again in r²SCAN, in our DFT code, with steps from PET-MAD (96 atoms): 633 s on 8 vCPUs (AMD EPYC 9755).", "r²SCAN single points in our DFT code, with a search for lower electronic states (96 atoms): 624 s on 8 vCPUs (AMD EPYC 9755).", "the phases, bands and saddle relaxed again in PBEsol, in our DFT code, with steps from PET-MAD (96 atoms): 469 s on 8 vCPUs (AMD EPYC 9755).", "PBEsol single points in our DFT code, with a search for lower electronic states (96 atoms): 173 s on 8 vCPUs (AMD EPYC 9755).", "the phases, bands and saddle relaxed again in LDA, in our DFT code, with steps from PET-MAD (96 atoms): 446 s on 8 vCPUs (AMD EPYC 9755).", "LDA single points in our DFT code, with a search for lower electronic states (96 atoms): 129 s on 8 vCPUs (AMD EPYC 9755).", "HSE06 single points in our DFT code, with a search for lower electronic states (96 atoms): 45 s on one H100."]}